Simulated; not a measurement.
{"formula": "SrAu2", "space_group": "I4_1/amd", "property": "electric field gradients and quadrupole couplings", "method": {"name": "r²SCAN", "program": "dft", "known_error": "These runs use's own PAW data, which differ from the ground state's."}, "notes": ["The gradients are for atoms at rest. Vzz is the tensor's principal value of largest size. A coupling is the size of eQVzz/h, for the isotope's tabulated quadrupole moment Q (Stone, IAEA, INDC(NDS)-0833, 2021).", "Spin–orbit coupling is left out, which can move the gradients at and beside Au. In our tests it moved some heavy elements' by next to nothing, and Bi's in Bi₂Se₃ by over half."], "caution": "Some of these results are doubtful; see the notes after them.", "values": {"sites": {"Sr": {"Vzz_1e21_V_per_m2": 3.08, "asymmetry": 0.0, "isotope": "87Sr", "quadrupole_coupling_size_MHz": 22.7, "highest_NQR_line_MHz": 3.79}, "Au": {"Vzz_1e21_V_per_m2": 30.4, "asymmetry": 0.6, "Vzz_axis": "at right angles to c", "isotope": "197Au", "quadrupole_coupling_size_MHz": 402, "highest_NQR_line_MHz": 213}}}, "structure": {"origin_choice": 2, "cell": {"a": 4.257, "c": 17.49}, "sites": [["Sr", "4a", 0, 0.75, 0.125], ["Au", "8e", 0, 0.25, 0.2977]], "relaxed_in": "r²SCAN", "starting_structure": "a calculated one from the Alexandria database"}, "ground_state": {"method": "r²SCAN", "program": "dft", "energy_above_hull_meV_per_atom": 32, "magnetic_order": "none"}, "notes_on_the_results": {"notes": ["By Löwdin's projections in the DFT code, Au's d orbitals hold 9.73 electrons, and dxy + dx²−y² − (dxz + dyz)/2 − dz² is −0.02, with z along the axis of Vzz. These counts move charge from anions to cations, so they compare only between sites with like neighbours, and to about 0.03 electron. A positive imbalance makes Vzz more positive, but uneven p orbitals, which aren't counted, often outweigh it.", "The gradient at Au is less sure than the known error says. Those of linear gold(I) were 11 to 38% too small, and those of square-planar gold(III) up to 1.9 mm/s off, most of all where the measured one is near zero.", "At Sr, a coarser mesh of k-points may change the gradient by up to a quarter, or by 0.04 × 10²¹ V/m² where it is small.", "The remaining notes are on the crystal's structure and ground state.", "The crystal lies 32 meV per atom above another structure of this formula, a measured one (COD 1510467) in space group Imma."]}, "run_times": {"this_property": ["r²SCAN single point with electric field gradients (6 atoms, 2,700 k-points): 76 s on 4 vCPUs (Intel Xeon).", "r²SCAN single point with electric field gradients on a coarser k-mesh as a check (6 atoms, 1,125 k-points): 12 s on 4 vCPUs (Intel Xeon).", "r²SCAN single point (6 atoms, 512 k-points): 20 s on 4 vCPUs (Intel Xeon).", "Together these used 7.2 vCPU-minutes."]}}